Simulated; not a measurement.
{"formula": "C22H20CuN4O6", "space_group": "P-1", "property": "effective masses", "method": {"name": "r²SCAN+rVV10 without spin–orbit coupling or phonons, as the bare bands' conductivity masses, averaged over each edge's carriers at 300 K", "program": "The DFT code and BoltzTraP2 26.3.1", "known_error": "We have no test on magnets or on bands as narrow as its electrons' and holes', whose masses depend strongly on the functional, and whose real carriers often hop as small polarons."}, "notes": ["A carrier's mass is the harmonic mean over directions.", "The distance to the next band is the least at one k-point, among the states within 0.1 eV of the edge.", "A density-of-states mass is that of one band with both spins which would hold as many carriers.", "The moments are held in their order, which a real crystal may have lost at 300 K. Another order, even of nearly the same energy, can halve or double a heavy mass.", "Values are capped at 50 mₑ. A heavier mass is only rough, and the interpolation's noise can make it far too light.", "Coordinates of k are in the reciprocal axes of the conventional cell.", "The remaining notes are on the crystal's structure and ground state.", "r²SCAN binds monovalent Cu in oxides too weakly against divalent Cu and the metal, by about 0.1 eV for each Cu atom in our test against measurement. So it makes Cu₂O unstable against CuO and Cu, though the real one is stable.", "Without a U, the gap in r²SCAN+rVV10 of a compound with moments on an open d shell can be several times too narrow.", "r²SCAN+rVV10 can choose the wrong magnetic order, or give one to a crystal that really has none."], "caution": "Some of these results are doubtful; see the notes after them.", "structure": {"cell": {"a": 5.247, "b": 9.942, "c": 10.73, "alpha": 66.53, "beta": 75.11, "gamma": 87.49}, "sites": [["N", "2i", 0.1979, 0.8034, 0.5763], ["N", "2i", 0.2176, 0.8346, 0.9821], ["H", "2i", 0.0209, 0.8129, 0.8472], ["H", "2i", 0.2034, 0.5802, 0.854], ["H", "2i", 0.2413, 0.5445, 0.3441], ["H", "2i", 0.2474, 0.0983, 0.3129], ["H", "2i", 0.3005, 0.4594, 0.5147], ["H", "2i", 0.3402, 0.3821, 0.8762], ["H", "2i", 0.4466, 0.8416, 0.1111], ["H", "2i", 0.502, 0.0271, 0.3979], ["H", "2i", 0.4922, 0.4186, 0.3749], ["H", "2i", 0.4732, 0.9862, 0.2555], ["Cu", "1a", 0, 0, 0], ["C", "2i", -0.0017, 0.7968, 0.4149], ["C", "2i", 0.0668, 0.165, 0.7203], ["C", "2i", 0.1016, 0.3213, 0.4613], ["C", "2i", 0.1576, 0.7625, 0.9101], ["C", "2i", 0.1872, 0.8704, 0.4453], ["C", "2i", 0.2645, 0.6319, 0.9142], ["C", "2i", 0.2943, 0.4442, 0.4206], ["C", "2i", 0.3635, 0.0032, 0.3484], ["C", "2i", 0.3989, 0.7812, 0.0546], ["C", "2i", 0.4451, 0.5711, 0.9942], ["C", "2i", 0.483, 0.3477, 0.938], ["O", "2i", 0.0114, 0.6801, 0.6368], ["O", "2i", 0.0573, 0.9551, 0.1808], ["O", "2i", 0.2238, 0.2426, 0.7363]], "relaxed_in": "r²SCAN+rVV10", "starting_structure": "a measured one from the Crystallography Open Database"}, "values": {"electron_mass_mₑ": 15, "electron_masses_by_direction_mₑ": {"at 6° from [1−10]": 5.5, "at 29° from [110]": "over 50", "at 2° from the normal to the ab plane": "over 50"}, "electron_density_of_states_mass_mₑ": 12, "effective_density_of_conduction_states_at_300_K_per_cm3": 1e+21, "conduction_bottom_at": "zone-boundary point k = (0.5, 0, 0.5)", "distance_to_the_next_conduction_band_of_its_spin_eV": 0.01, "distance_to_the_conduction_bottom_of_the_other_spin_eV": 0.02, "hole_mass_mₑ": 48, "hole_masses_by_direction_mₑ": {"at 2° from [1−10]": 21, "along [101]": "over 50", "at 25° from [11−1]": "over 50"}, "hole_density_of_states_mass_mₑ": 9.4, "effective_density_of_valence_states_at_300_K_per_cm3": 7.3e+20, "valence_top_at": "zone-boundary point k = (0.5, 0, 0)", "distance_to_the_next_valence_band_of_its_spin_eV": 0.81, "distance_to_the_valence_top_of_the_other_spin_eV": 0.71}, "ground_state": {"method": "r²SCAN+rVV10", "program": "dft", "energy_above_hull_meV_per_atom": 260, "magnetic_order": "ferromagnetic", "kind_of_order_is_decided_in_this_method": false}, "notes_on_the_results": {"notes": ["Electrons, whose edge lies at the zone-boundary point k = (0.5, 0, 0.5): 5.45 mₑ at 6° from [1−10], 73 at 29° from [110] and 580 at 2° from the normal to the ab plane, with a harmonic mean of 15.1. Their density-of-states mass, that of one band with both spins which would hold as many carriers as all their valleys do, is 12.0 mₑ. At the edge's own wavevector, the next band of its spin lies 0.24 eV higher. Among the states within 0.1 eV of the edge, that vertical distance falls to about 0.01 eV. The other spin's edge lies about 0.02 eV higher.", "Holes, whose edge lies at the zone-boundary point k = (0.5, 0, 0): 20.9 mₑ at 2° from [1−10], 89 along [101] and 300 at 25° from [11−1], with a harmonic mean of 48.0. Their density-of-states mass, that of one band with both spins which would hold as many carriers as all their valleys do, is 9.42 mₑ. At the edge's own wavevector, the next band of its spin lies 0.86 eV lower. Among the states within 0.1 eV of the edge, that vertical distance falls to about 0.81 eV. The other spin's edge lies about 0.71 eV lower.", "HSE06 puts the conduction bottom at zone-boundary point k = (0.5, 0.5, 0.5), so the electrons' masses may differ from these.", "The gap of these bands, 1.75 eV, is well under HSE06's, 3.32, but HSE06 can overstate the gaps of such compounds, so either may be the nearer.", "The remaining notes are on the crystal's structure and ground state.", "Its volume ends 5% smaller and its cell's a ends 9% shorter than in the measured structure from which it began. The calculation leaves out thermal and zero-point expansion.", "The magnetic order is undecided, since the lowest states are too close to rank with confidence."]}, "run_times": {"this_property": ["r²SCAN+rVV10 single point with band energies, 6 runs (53 atoms, 96 k-points, spin-polarised): from 49 s (bands at 1 k-point) to 2.2 min (bands at 320 k-points) on 16 vCPUs (AMD EPYC), summing to 10 min.", "BoltzTraP2, band interpolation and Boltzmann transport (53 atoms, 4 bands, 600 irreducible k-points): 6 s on 4 vCPUs (AMD EPYC).", "Together these used 2.7 vCPU-hours."]}}